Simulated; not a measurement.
{"formula": "Hf4Fe3Rh", "space_group": "Pmmm", "property": "magnetic ground state among collinear orders", "method": {"name": "r²SCAN", "program": "dft", "known_error": "On metals of V to Ni other than oxides and halides in our tests, it told rightly whether a magnet has a net moment or is an antiferromagnet in 82 of 96, made strong magnets' net moments 14% too large on average, and gave moments to 13 of 22 that have no magnetic order. Its competing phases and elements may have used any of our builds. Put on one zero, their energies agreed within 0.13 meV per atom in nine of ten, but about one magnetic run in fifty ended in another state."}, "notes": ["The moments are spins alone, and a site's is that within a sphere whose radius is about 0.4 of its atom's shortest bond.", "A label such as Hf3 counts that element's sites, in the structure's order.", "The values with spin–orbit coupling rest on a further run, with no atom moved and the spins started along c. All the others leave it out.", "r²SCAN puts the magnetic metals Cr, Fe and Co too low in energy beside many of their compounds, so one that has been made can seem unstable, most of all where that element is among its competing phases.", "Plain r²SCAN's moments in the antiferromagnetic metals that we tested were about right where the measured ones are large, but 1 to 2 μB too high where those are about 2 μB or less. Plain r²SCAN also gives moments, small or large, to many metals that have no magnetic order."], "caution": "Some of these results are doubtful; see the notes after them.", "structure": {"cell": {"a": 3.2, "b": 4.479, "c": 8.93}, "sites": [["Hf", "1a", 0, 0, 0], ["Hf", "1c", 0, 0, 0.5], ["Hf", "2r", 0, 0.5, 0.2416], ["Fe", "1f", 0.5, 0.5, 0], ["Fe", "2s", 0.5, 0, 0.251], ["Rh", "1h", 0.5, 0.5, 0.5]], "relaxed_in": "r²SCAN", "starting_structure": "a calculated one from the Alexandria database"}, "values": {"magnetic_order": "antiferromagnetic", "kind_of_order_is_decided_in_this_method": true, "net_moment_μB_per_formula_unit": 0.0, "site_moments_μB": {"Hf3": [0.07, -0.07], "Fe1": [1.22, -1.22], "Fe2": [1.34, -1.34], "Rh": [0.1, -0.1]}, "with_spin_orbit": {"sizes_of_spin_moments_μB": {"Fe": {"from": 1.23, "to": 1.35}}}, "without_it_on_the_same_k_points": {"sizes_of_spin_moments_μB": {"Fe": {"from": 1.23, "to": 1.34}}}, "list_of_orders": [{"order": "the ground state's order (spins opposed in half of the Fe1–Fe2 pairs at 3.18 Å, none of the Fe1–Fe1 pairs at 3.18 Å, all of the Fe2–Fe2 pairs at 4.44 Å and all at 4.50 Å)", "energy_meV_per_magnetic_atom": -10.5}, {"order": "spins opposed in none of the Fe1–Fe2 pairs at 3.18 Å, all of the Fe1–Fe1 pairs at 3.18 Å, none of the Fe2–Fe2 pairs at 4.44 Å and none at 4.50 Å", "energy_meV_per_magnetic_atom": -9.5}, {"order": "parallel spins", "energy_meV_per_magnetic_atom": 0}, {"order": "spins opposed in all of the Fe1–Fe2 pairs at 3.18 Å, none of the Fe1–Fe1 pairs at 3.18 Å, none of the Fe2–Fe2 pairs at 4.44 Å and none at 4.50 Å (0.6 to 1.1 μB on Fe)", "energy_meV_per_magnetic_atom": 43}]}, "ground_state": {"method": "r²SCAN", "program": "dft", "energy_above_hull_meV_per_atom": 45}, "notes_on_the_results": {"notes": ["By their coarse meshes of k-points, the list's energies can be several meV off.", "Spins are opposed in half of the Fe1–Fe2 pairs at 3.17 Å and in none of the Fe1–Fe1 pairs at 3.20 Å. The spins form alternating (012) layers, 3.2 Å apart.", "This is the lowest state found from 23 collinear starts. The list's distances and energies, per Fe, are from rougher runs with fewer k-points, on the structure relaxed from parallel spins. With the two compared states relaxed and with the full k-points, this state lies 19.7 meV per Fe below parallel spins. The list leaves out further states, from +16.0 up.", "In its magnetic order, a distortion strains the crystal by up to 0.9%, which is averaged out in the structure that is given."]}}